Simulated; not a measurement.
{"formula": "Sr4Pt2Ga3", "space_group": "C2/m", "property": "plasma frequency and Fermi velocity", "method": {"name": "r²SCAN", "program": "The DFT code and BoltzTraP2 26.3.1", "known_error": "In our tests on 28 metals, its plasma frequencies missed the measured ones by 13% in the median and were mostly too high, most of all in the magnets Fe and FeSn, at 1.7 and 2.6 times the measured."}, "notes": ["BoltzTraP2 interpolated the bands from 5007 irreducible k-points. The sums over the Fermi surface are at 300 K, without spin–orbit coupling. The plasma frequency is Drude's, unscreened. All electrons are taken to have one mean free path λ, which isn't calculated. Correlations that make electrons heavier are left out."], "structure": {"cell": {"a": 16.712, "b": 4.099, "c": 7.511, "beta": 108.54}, "sites": [["Sr", "4i", 0.2321, 0, 0.1893], ["Sr", "4i", 0.4236, 0, 0.6185], ["Pt", "4i", 0.4094, 0, 0.0488], ["Ga", "2a", 0, 0, 0], ["Ga", "4i", 0.0991, 0, 0.7511]], "relaxed_in": "r²SCAN", "starting_structure": "a calculated one from the Alexandria database"}, "values": {"plasma_frequency_eV": 2.91, "rms_fermi_velocity_1e5_m_per_s": 4.87, "resistivity_times_mean_free_path_1e-16_ohm_m2": 30.6, "lowest_plasma_frequency_eV": 2.26, "highest_plasma_frequency_eV": 3.7, "resistivity_times_mean_free_path_along_best_axis_1e-16_ohm_m2": 21.2, "resistivity_times_mean_free_path_along_worst_axis_1e-16_ohm_m2": 47.6}, "ground_state": {"method": "r²SCAN", "program": "dft", "energy_above_hull_meV_per_atom": 89, "magnetic_order": "none"}, "notes_on_the_results": {"notes": ["The plasma frequency is 3.70 eV along b, 2.57 at 11° from [10−1] and 2.26 at 31° from the normal to the ab plane, with a root mean square of 2.91. On their own k-mesh, these sums have 0.37 states per eV and atom at the Fermi level.", "The resistivity times λ is 21.2 × 10⁻¹⁶ Ω m² along b, 33.5 at 11° from [10−1] and 47.6 at 31° from the normal to the ab plane, with a harmonic mean of 30.6."]}, "run_times": {"this_property": ["r²SCAN single point with band energies, 11 runs (9 atoms, 200 k-points): from 13 s (bands at 112 k-points) to 55 s (bands at 1,938 k-points) on 16 vCPUs (AMD EPYC), summing to 4.9 min.", "BoltzTraP2, band interpolation and Boltzmann transport, 4 runs (9 atoms, 5 bands): from 3 s (112 irreducible k-points) to 18 s (1,938 irreducible k-points) on 4 vCPUs (AMD EPYC), summing to 29 s.", "BoltzTraP2, band interpolation and Boltzmann transport (9 atoms, 5 bands, 5,007 irreducible k-points): 70 s on 32 vCPUs (AMD EPYC).", "Together these used 2.0 vCPU-hours."]}}